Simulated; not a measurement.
{"property": "cleavage", "host": "Be", "host_structure": "hcp", "plane": "(1 0 -1 1)", "series": ["The cleavage of hcp Be", "The cleavage of hcp crystals on (1 0 -1 1)"], "definition": "The work of separation is the energy to part the crystal at a cut, per unit area, and so is the sum of the two new faces' energies. The rigid one moves the two sides apart with no atom relaxed, and the traction is its slope with the opening. The cut is the one with the lowest relaxed work that was found in the plane's own cell, and the lowest work also counts any wider cell that was searched. Griffith's toughness is the stress intensity at which a sharp mode-I crack on this plane releases the lowest work, by anisotropic elasticity in plane strain. It is given as a range over the directions of the crack's front. It leaves out lattice trapping and plastic flow, so a ductile metal's real toughness is far higher. The z axis is the plane's normal, so a slab's upper face is (1 0 -1 1).", "method": "r²SCAN in VASP 6.6.1 (a patched build), on 18 atoms that are 15.5 Å thick, in a cell of 2.26 × 4.23 Å at 74°, with about 12.5 Å of vacuum once they're apart. The learned potential PET-MAD ranked 3 cuts of the plane's own cell, and searched the lowest for other forms, in 36 relaxations from shakes and bursts of heat. It searched 2 doubled cells likewise, for reconstructions and stepped cuts, in 179 more. r²SCAN then relaxed the starts that are listed, and every value and structure here is DFT's. No atom was added or removed, and a reconstruction of a longer period would be missed. Proposed forms in which a layer peels off, or a whole dense plane of a clean face slides onto other sites, were left out, since in a metastable crystal they begin another phase. The slab's middle, with 6 of its atoms, was held as in the crystal. The rest was relaxed on 200 k-points, and the energy is on 605 k-points, with Methfessel–Paxton smearing of 0.4 eV and, where its faces differ, a dipole correction. A relaxation had that only if the slab has a gap and its two vacuum levels differ by over 1 eV. The closed cell has the same points in the plane, and its cut was opened by lengthening its third vector, with fewer points along that as it opens, which can move the curve's tail by up to 3% of the work. All values are from plane waves to 600 eV and the PAW dataset Be. Stresses were corrected for the basis's Pulay stress. The clean cells were run without spin. PBEsol, RPBE and r²SCAN+rVV10 repeated the key energies, and the traction at r²SCAN's peak, as single points on its structures, strained to their own lattices, but for r²SCAN+rVV10, which is on r²SCAN's. The other functionals had the starting moments of r²SCAN's magnetic states, and tried no others. Bader's charges aren't given, since this crystal's density seems to have maxima between its atoms, each of which critic2 gives to one neighbour by chance. Neighbours are listed out to 2.70 Å, or to 1.22 times the nearest one's distance if that is more, and gaps are those on the k-mesh. There is no spin–orbit coupling, zero-point motion or temperature.", "known_errors": "The main method missed its check against published measurements, most of them taken from abstracts or at second hand: Griffith's toughness was off by 64% (1.3 MPa√m) at the median of 12 measured planes of metallic crystals, and too low in 9, as plastic flow adds to the real one, and the order was right in 60% of the pairs whose measurements differ by over 30%. The plane of lowest toughness was one that is seen to cleave most readily in 36 of 47 crystals. In a sample of planes, a finer k-mesh or a thicker slab moved the work by under 1%, but by 3% where a face reconstructs deeply. Single points in a second code, our DFT code, on the same structures gave most works within 2%, and all within about 4%. With dispersion a slab still attracts its images: twice the vacuum raised such functionals' works by up to 0.013 J/m², which is 3% of a layered crystal's. A harder search of the wider cells was then added wherever a wider form competes, except in metallic elements, but such a plane may have a still lower one. The traction is that of the cut of the lowest rigid work, and on the learned potential another cut's peak is over 10% lower in 4% of planes.", "rigid_work_of_separation_J_per_m2": {"r2SCAN": 4.0, "PBEsol": 4.24, "RPBE": 3.63, "r2SCAN+rVV10": 4.35}, "relaxed_work_of_separation_J_per_m2": {"r2SCAN": 3.89, "PBEsol": 4.15, "RPBE": 3.53, "r2SCAN+rVV10": 4.24}, "agreement_on_the_lowest_work": "The methods span 0.71 J/m², or 18% of their mean size.", "peak_traction_GPa": {"r2SCAN": 37.8, "PBEsol": 37.0, "RPBE": 34.4, "r2SCAN+rVV10": 38.1}, "agreement_on_the_traction": "The methods span 3.7 GPa, or 10% of their mean size.", "opening_at_the_peak_r2SCAN_ang": 0.6, "Griffith_toughness_r2SCAN_MPa_sqrt_m": [1.14, 1.16], "stiffness_along_the_normal_r2SCAN_GPa": 339, "cut": {"bonds_broken_in_the_cell": "3 Be–Be of 2.21 Å, 4 Be–Be of 2.26 Å", "outermost_atoms": "1 Be on both faces", "gap_between_its_atomic_planes_ang": 1.43, "bonds_broken_per_nm2": 76.0, "rigid_work_per_broken_bond_r2SCAN_eV": 0.33}, "perfect_crystal_r2SCAN": {"space_group": "P6_3/mmc (194)", "conventional_cell_to_which_the_indices_refer": {"a_ang": 2.263, "c_ang": 3.57, "gamma": 120.0}, "atoms": [{"element": "Be", "neighbours_ang": "6 Be at 2.212, 6 Be at 2.263"}]}, "rigid_opening_r2SCAN": {"columns": ["opening_ang", "energy_J_per_m2", "traction_GPa"], "rows": ["0 | 0.0 | -0.01", "0.15 | 0.15 | 18.6", "0.3 | 0.521 | 29.9", "0.45 | 1.018 | 35.6", "0.6 | 1.569 | 37.8", "0.8 | 2.31 | 34.3", "1.05 | 3.017 | 21.5", "1.4 | 3.51 | 8.61", "1.9 | 3.762 | 2.75", "2.6 | 3.887 | 1.18", "3.6 | 3.965 | 0.45", "apart | 3.996 | –"]}, "starts_on_the_coarser_mesh_r2SCAN": [{"start": "the rigid cut", "work_J_per_m2": 3.89, "ended": "as the one given"}, {"start": "a shake of the best", "work_J_per_m2": 3.89}], "relaxed_slab_r2SCAN": {"work_function_eV": 5.07, "outermost_atoms_of_either_face": [{"element": "Be", "depth_ang": 0.0, "moved_outwards_ang": -0.03, "moved_sideways_ang": 0.01, "neighbours_ang": "2 Be at 2.152, 3 Be at 2.205, 3 Be at 2.265"}, {"element": "Be", "depth_ang": 0.23, "moved_outwards_ang": 0.03, "moved_sideways_ang": 0.07, "neighbours_ang": "2 Be at 2.152, 2 Be at 2.220, 3 Be at 2.265, 2 Be at 2.296"}, {"element": "Be", "depth_ang": 1.63, "moved_outwards_ang": 0.06, "moved_sideways_ang": 0.02, "neighbours_ang": "2 Be at 2.205, 4 Be at 2.218, 1 Be at 2.238, 2 Be at 2.263, 3 Be at 2.280"}, {"element": "Be", "depth_ang": 2.01, "moved_outwards_ang": -0.04, "moved_sideways_ang": 0.04, "neighbours_ang": "2 Be at 2.192, 1 Be at 2.204, 2 Be at 2.215, 3 Be at 2.238, 2 Be at 2.263, 2 Be at 2.296"}], "structure": {"cell_ang": [[2.263, 0.0, 0.0], [1.132, 4.072, 0.0], [0.0, 0.0, 26.5]], "atoms_ang": ["Be 0.000 -1.711 6.281", "Be 0.000 0.546 6.510", "Be 1.132 -0.751 7.912", "Be 1.132 1.454 8.290", "Be 2.263 0.172 9.660", "Be 2.263 2.370 9.990", "Be 3.395 1.111 11.404", "Be 3.395 3.305 11.690", "Be 4.526 2.055 13.122", "Be 4.526 4.248 13.408", "Be 5.658 2.998 14.840", "Be 5.658 5.191 15.126", "Be 6.789 3.933 16.540", "Be 6.789 6.131 16.870", "Be 7.921 4.848 18.241", "Be 7.921 7.054 18.618", "Be 9.052 5.757 20.020", "Be 9.052 8.014 20.249"]}}, "run_times": ["r²SCAN relaxation of the crystal, in VASP (2 atoms): 192 s on 16 vCPUs (AMD EPYC).", "a search of cuts and their faces on the learned potential PET-MAD (18 atoms): 118 s on 16 vCPUs (Intel Xeon).", "r²SCAN relaxation of a slab, in VASP (18 atoms): 163 s on 16 vCPUs (AMD EPYC).", "r²SCAN relaxation of a slab, from a shake, in VASP (18 atoms): 368 s on 16 vCPUs (AMD EPYC).", "r²SCAN single point of the closed cell, in VASP (18 atoms): 569 s on 16 vCPUs (AMD EPYC).", "r²SCAN single point of a slab, in VASP, 2 runs (18 atoms): 279 to 301 s each on 16 vCPUs (AMD EPYC).", "r²SCAN single point of a partly opened cut, in VASP, 10 runs (18 atoms): 464 to 965 s each on 16 vCPUs (AMD EPYC, Intel Xeon).", "PBEsol relaxation of the crystal, in VASP (2 atoms): 51 s on 16 vCPUs (Intel Xeon).", "PBEsol single point of the closed cell, in VASP (18 atoms): 281 s on 16 vCPUs (AMD EPYC).", "PBEsol single point of a slab, in VASP, 2 runs (18 atoms): 135 to 193 s each on 16 vCPUs (AMD EPYC, Intel Xeon).", "PBEsol single point of a partly opened cut, in VASP (18 atoms): 618 s on 16 vCPUs (AMD EPYC).", "RPBE relaxation of the crystal, in VASP (2 atoms): 50 s on 16 vCPUs (AMD EPYC).", "RPBE single point of the closed cell, in VASP (18 atoms): 217 s on 16 vCPUs (AMD EPYC).", "RPBE single point of a slab, in VASP, 2 runs (18 atoms): 152 to 163 s each on 16 vCPUs (AMD EPYC).", "RPBE single point of a partly opened cut, in VASP (18 atoms): 445 s on 16 vCPUs (AMD EPYC).", "r²SCAN+rVV10 single point of the closed cell, in VASP (18 atoms): 396 s on 16 vCPUs (Intel Xeon).", "r²SCAN+rVV10 single point of a slab, in VASP, 2 runs (18 atoms): 319 to 330 s each on 16 vCPUs (AMD EPYC).", "r²SCAN+rVV10 single point of a partly opened cut, in VASP (18 atoms): 595 s on 16 vCPUs (AMD EPYC).", "a search of faces in a wider cell on the learned potential PET-MAD, 2 runs (36 atoms): 209 to 574 s each on 16 vCPUs (AMD EPYC, Intel Xeon).", "r²SCAN phonons and stiffness of the unstrained crystal, in VASP (36 atoms): 1,827 s on 32 vCPUs (AMD EPYC)."]}